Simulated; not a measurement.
{"formula": "ScSbO4", "space_group": "I4_1md", "property": "refractive index and optical absorption", "method": {"name": "r²SCAN by independent particles, moved to HSE06's gap, without excitons, local fields, phonons or spin–orbit coupling", "program": "dft", "known_error": "In our tests on 54 crystals with direct gaps over 1.2 eV, it missed the refractive index measured below the gap by 3% on average, while Abbe numbers were about a quarter too high, and absorption near the edge was often only half the measured."}, "notes": ["If p, d or f levels of Sb form a band edge, spin–orbit coupling mixes them, which can brighten a weak or forbidden transition, though not one that parity forbids, and can shrink the spread between polarisations.", "The onsets share the error of HSE06's gap. In our tests on 31 oxides and halides of Zn, Cd, Ga, In, Ge, Sn or Sb, HSE06's gap was nearly always narrower than the measured one, by 0.55 eV on average.", "The remaining notes are on the crystal's structure and ground state.", "The gap in r²SCAN is typically 20 to 30% too narrow, by our tests."], "structure": {"cell": {"a": 6.675, "c": 6.382}, "sites": [["Sc", "4a", 0, 0, 0], ["Sb", "4a", 0, 0, 0.4827], ["O", "8b", 0, 0.1926, 0.7264], ["O", "8b", 0, 0.1941, 0.2566]], "relaxed_in": "r²SCAN", "starting_structure": "a calculated one from the Open Quantum Materials Database"}, "values": {"refractive_index_at_long_wavelengths": 1.98, "electronic_permittivity": 3.9, "refractive_index_at_589_nm": 2.02, "refractive_index_at_589_nm_by_polarisation": {"across c": 1.99, "along c": 2.08}, "birefringence_at_long_wavelengths": 0.089, "birefringence_at_589_nm": 0.091, "abbe_number": 33, "onset_of_direct_absorption_at_1_per_μm_eV": 3.92, "onset_above_band_gap_eV": 0.88, "onset_of_direct_absorption_at_10_per_μm_eV": 5.18, "direct_absorption_at_589_nm_per_μm": 0, "efficiency_of_an_ideal_solar_cell_0.5_μm_thick_by_direct_absorption_percent": 0.7}, "ground_state": {"method": "r²SCAN", "program": "dft", "energy_above_hull_meV_per_atom": 23, "magnetic_order": "none"}, "notes_on_the_results": {"notes": ["Every transition is moved up by 1.04 eV, which makes the least direct gap 3.03 eV, as in HSE06. That is also its band gap.", "The transition across r²SCAN's least direct gap, at Γ, is forbidden or nearly so: its Kane energy 2|p|²/m is under 0.01 eV. The first transition at that point whose mean Kane energy is 1 eV or more lies 1.24 eV higher.", "Direct absorption that is under 1 per μm, but can still matter in a thick piece, begins at the least direct gap of 3.03 eV.", "Some polarisation reaches 1 per μm at 3.57 eV, and at 4.27 eV all of them do, a spread of 0.71 eV. By axis, it is first reached at 3.57 eV across c and 4.27 eV along c.", "Up to 10 eV, the mean ε₂, smoothed by 0.1 eV, has peaks of 4.5 at 7.1 eV and 5.3 at 9.6 eV.", "Sunlight (AM1.5G) offers 1.7 mA/cm² above the band gap of 3.03 eV, of which a film 500 nm thick on a mirror, with no reflection at its front, absorbs 0.3. With only the radiative loss of a perfect absorber with that gap, a film's efficiency would be 0.7%.", "The remaining notes are on the crystal's structure and ground state.", "The crystal lies 23 meV per atom above another structure of this formula, one from OQMD in space group P2_1/c."]}, "run_times": {"this_property": ["HSE06 single point (12 atoms, 4×4×4 k-mesh): 14 s on 16 vCPUs (AMD EPYC).", "r²SCAN single point with independent-particle optics (12 atoms, 5×5×5 k-mesh, 93 bands, k·p interpolation between the k-points): 45 s on 4 vCPUs (AMD EPYC).", "r²SCAN single point with independent-particle optics (12 atoms, 5×5×5 k-mesh, 1 k-point for the optics, 27 empty bands): 14 s on 4 vCPUs (AMD EPYC).", "Together these used 7.7 vCPU-minutes."]}}